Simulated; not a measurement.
{"formula": "BaPd2In", "space_group": "P6_3/mmc", "property": "Bader charges", "method": {"name": "r²SCAN, with Bader's analysis of the density", "program": "our DFT code", "known_error": "In our tests on over 100 crystals, our DFT code's and VASP's mean charges of an element differed by 0.01 e in the median, and by about 0.3 e at most, in perchlorates, where our DFT code's match a calculation with all the electrons."}, "notes": ["A Bader charge is not an oxidation state: in a salt it's usually smaller, and in an alloy it also counts how the atoms share the space.", "Our own script averages the atoms' charges, and gives any maximum of the density on a bond between two like atoms of a non-metal or metalloid to those atoms.", "Electrons between the atoms, as in an electride, count as an atom's unless the density has a maximum there."], "structure": {"cell": {"a": 4.664, "c": 11.061}, "sites": [["Ba", "2c", "1/3", "2/3", 0.25], ["Pd", "4f", "1/3", "2/3", 0.541], ["In", "2a", 0, 0, 0]], "relaxed_in": "r²SCAN", "starting_structure": "a calculated one from the Open Quantum Materials Database"}, "values": {"mean_charges_e": {"Ba": 1.27, "Pd": -0.76, "In": 0.25}, "mean_basin_volumes_Å3": {"Ba": 29.5, "Pd": 25.0, "In": 24.7}}, "ground_state": {"method": "r²SCAN", "program": "our DFT code", "energy_above_hull_meV_per_atom": 16, "magnetic_order": "none"}, "notes_on_the_results": {"notes": ["The remaining notes are on the crystal's structure and ground state.", "The crystal lies 16 meV per atom above another structure of this formula, one from OQMD in space group Pmmn."]}, "run_times": {"this_property": ["Our DFT code, r²SCAN single point with Bader charges (8 atoms, 605 k-points): 28 s on 4 vCPUs (Intel Xeon)."]}}